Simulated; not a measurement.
{"material": "amorphous SiO₂/largely crystalline HfO₂ with an oxide layer of 75% Nb and 25% La", "family": "dipole layers between amorphous silica and largely crystalline hafnia", "design": {"dopant": "Nb", "codopant": "La", "share": 25}, "added_cations_1e14_per_cm2": {"La": 1.81, "Nb": 5.44}, "method": "Learned potentials made this structure. NEP89 quenched the two films, and PET-MAD relaxed them, and then, with every mass set to 25 u, melted the middle of the stack at 5000 K, held it at 3200 K for 4.5 ps, cooled it to 1400 K in 9 ps and then to 100 K, and relaxed it. r²SCAN at 500 eV (PAW, Γ point, dipole correction) then relaxed it for up to 12 steps, towards 0.12 eV/Å. Atoms tagged 0 stayed where the potentials put them, and those tagged 2 moved as one body. The undoped stacks' and crystalline oxides' values were calculated beforehand in the DFT code, with the same PAW files. A threshold shift is the vacuum step of a blank, which is the same stack with a layer of HfO₂, less this stack's.", "check_against_measurements": "This method missed its check: for six elements, differences between mean shifts were 0.32 V off, where 0.25 was allowed and predicting no change gives 0.44. That supports a large change's direction, and not its size. The other quantities are unchecked. No measured shift was compared for Nb.", "limits": "There is no silicon channel, gate metal or fixed charge, and the layer was put at the interface by hand. The potentials have no explicit long-range electrostatics. PET-MAD's energies favour large dipoles more than r²SCAN's do, so it probably exaggerates differences between layers. The slab's free faces can set its gap. The melt's height is fixed by an assumed volume for each oxide, which the added thickness mostly repeats.", "note": "This is one small glass. Its step scatters from glass to glass by 0.6 to 1.2 V, depending on the layer, so only the mean of many is a prediction. A state's shares are as the DFT code divides it among the atoms, and another division would give other shares.", "zero_of_the_shifts": "The blank only adds HfO₂ to HfO₂, which should shift nothing, yet its vacuum step lies 0.26 ± 0.05 V from that of the stack with no layer, for an unknown cause. So the zero of these shifts is unsure by about that much, and those from the blank were mostly more negative than the measured ones. This layer's mean shift is negative from the blank and positive from the stack with no layer, so the calculation doesn't show which way it moves a threshold.", "threshold_shift_of_all_cells_V": {"mean": -0.256, "standard_error": 0.071, "cells": 127, "mean_from_the_stack_with_no_layer": 0.009}, "r2SCAN": {"vacuum_step_hafnia_less_silica_eV": -0.832, "slab_gap_eV": 3.44, "highest_filled_state_shares": {"O": 0.95, "Si": 0.0, "Hf": 0.05, "La": 0.0, "Nb": 0.0}, "lowest_empty_state_shares": {"O": 0.33, "Si": 0.0, "Hf": 0.03, "La": 0.0, "Nb": 0.63}, "threshold_shift_V": -1.092, "largest_force_left_eV_per_angstrom": 0.696, "dopants": {"La": {"effective_coordination_number": 6.33, "oxygen_bond_angstrom": 2.474, "share_of_its_oxygens_on_Si": 0.36, "share_of_its_oxygens_on_Hf": 0.5}, "Nb": {"effective_coordination_number": 4.56, "oxygen_bond_angstrom": 1.917, "share_of_its_oxygens_on_Si": 0.21, "share_of_its_oxygens_on_Hf": 0.54}}, "Si_O_Si_bridges": 44, "oxygens_on_one_Si": 8, "O_O_bonds": 0}, "structure_from_the_learned_potentials": {"cell_angstrom": [10.5, 10.5, 30.0], "elements": "O O O O O Si O Si O O O O Si O Si O Si O Si O O O O Si O Si Si Si O Si O O O Si O Si Si O Si Si O O Si O O Si O Si O O O O O O O Si Si O O O O Si O O O O O O Si O O Si O O O O Hf O Hf Hf Hf Hf O O O O O O O Hf O O O O O O Hf O Hf Hf O O O O O O Hf O O O O Hf O Hf O O O Hf O Hf O O O O Hf O O O O O Hf Hf Hf O O Hf Hf O O Hf O Hf Hf Hf O O La O La O O O O O O O Nb O O O O Nb O Nb Nb O O Nb Nb O", "tags": "11101000101010011001111111101001000111111101001000110011101000000100001011211122222121222121112122121111212211212121222222112212221211111211211211111111111111111111111111", "positions_angstrom": [[4.307, 1.579, 10.438], [2.232, 7.691, 9.951], [6.9, 4.532, 11.579], [7.817, 4.798, 8.16], [9.446, 10.046, 16.362], [1.522, 1.25, 6.409], [5.402, 3.393, 7.903], [4.64, 0.647, 6.54], [8.27, 7.945, 17.112], [2.52, 8.545, 5.589], [4.289, 4.202, 10.015], [1.077, 5.396, 6.89], [4.898, 0.323, 9.647], [9.558, 6.74, 8.121], [8.636, 4.002, 7.004], [9.15, 1.19, 9.35], [4.514, 6.666, 13.234], [3.071, 0.876, 6.295], [10.462, 2.067, 8.762], [4.392, 7.725, 14.471], [0.601, 6.875, 11.881], [7.492, 6.579, 10.073], [1.344, 0.886, 15.644], [9.998, 5.681, 11.737], [2.631, 3.101, 11.79], [2.058, 6.674, 11.157], [2.144, 10.211, 14.809], [1.106, 8.886, 6.306], [0.227, 4.29, 12.238], [4.436, 5.568, 5.908], [0.708, 10.421, 5.846], [0.682, 2.802, 10.018], [4.964, 9.688, 5.907], [10.241, 6.297, 6.702], [1.336, 2.779, 5.804], [4.175, 8.39, 15.958], [6.829, 3.129, 12.333], [7.264, 3.002, 13.881], [4.1, 2.994, 11.117], [7.984, 0.777, 10.456], [5.931, 6.814, 12.4], [9.644, 5.243, 10.197], [2.011, 4.146, 6.436], [6.517, 0.137, 10.006], [1.316, 8.785, 7.933], [4.153, 4.334, 8.388], [4.248, 5.184, 13.882], [5.995, 3.208, 6.379], [0.04, 7.7, 5.924], [4.352, 5.691, 7.529], [1.921, 5.188, 10.492], [1.156, 8.933, 14.844], [7.597, 3.036, 6.273], [9.241, 5.176, 6.034], [3.579, 9.825, 9.751], [1.322, 3.796, 11.114], [7.188, 6.112, 11.629], [9.753, 3.099, 7.745], [7.6, 2.087, 11.366], [5.626, 4.54, 5.514], [3.855, 8.33, 7.828], [4.02, 8.399, 6.198], [4.667, 7.1, 5.462], [5.421, 1.825, 5.775], [1.115, 1.322, 7.954], [2.839, 0.294, 13.504], [2.792, 3.655, 7.789], [5.012, 0.698, 8.125], [2.661, 8.774, 8.85], [3.067, 4.83, 5.394], [5.183, 2.867, 12.357], [8.626, 5.834, 9.09], [5.866, 0.65, 17.185], [5.688, 5.582, 20.969], [2.198, 1.983, 24.605], [8.748, 1.734, 17.148], [4.018, 10.02, 20.351], [7.578, 5.41, 18.762], [7.447, 8.381, 24.178], [2.196, 5.794, 23.082], [0.447, 8.382, 24.18], [0.448, 3.13, 24.18], [7.448, 6.908, 22.79], [7.099, 5.557, 15.031], [0.446, 9.632, 22.595], [7.183, 10.486, 15.108], [0.448, 1.659, 22.79], [5.698, 7.236, 24.604], [0.448, 4.382, 22.597], [7.311, 4.344, 20.397], [9.195, 9.675, 24.551], [2.432, 3.208, 20.392], [0.652, 2.687, 17.355], [0.095, 2.6, 19.866], [9.196, 1.983, 24.604], [0.171, 7.756, 19.571], [3.948, 8.381, 24.181], [7.446, 1.658, 22.79], [1.983, 7.101, 18.553], [5.696, 5.794, 23.082], [1.839, 4.889, 15.696], [2.096, 5.689, 21.003], [5.428, 8.688, 19.744], [4.708, 5.341, 16.651], [2.197, 7.234, 24.606], [0.408, 7.131, 17.062], [5.696, 0.545, 23.079], [9.197, 7.234, 24.605], [5.38, 3.527, 19.474], [2.517, 8.659, 19.724], [3.945, 4.38, 22.599], [0.644, 9.557, 20.394], [7.446, 9.632, 22.594], [9.96, 8.293, 15.7], [3.945, 9.631, 22.597], [8.791, 8.449, 14.021], [2.194, 9.676, 24.554], [2.196, 0.546, 23.08], [0.447, 6.909, 22.791], [9.197, 0.546, 23.079], [5.697, 1.985, 24.605], [5.696, 4.426, 24.556], [3.164, 3.129, 17.726], [0.548, 0.291, 18.825], [7.447, 3.13, 24.18], [3.947, 1.658, 22.791], [9.226, 5.252, 20.845], [3.947, 6.907, 22.794], [7.445, 4.381, 22.597], [2.194, 4.425, 24.557], [7.25, 9.447, 20.46], [9.197, 5.795, 23.081], [9.146, 6.758, 18.519], [7.874, 2.536, 19.984], [3.802, 0.926, 18.918], [1.979, 1.909, 18.94], [3.894, 4.609, 20.44], [9.196, 4.424, 24.553], [2.156, 0.396, 20.956], [5.027, 2.422, 17.794], [5.697, 9.676, 24.553], [0.564, 4.394, 20.546], [9.149, 1.362, 19.118], [3.947, 3.13, 24.181], [3.544, 9.875, 15.704], [7.8, 10.283, 18.702], [5.725, 6.784, 18.398], [9.226, 0.005, 20.837], [4.972, 0.851, 14.124], [8.731, 10.23, 11.464], [3.284, 6.869, 12.192], [9.386, 0.914, 14.066], [3.247, 7.659, 17.042], [4.419, 2.671, 15.556], [5.75, 0.359, 21.014], [7.961, 7.746, 19.829], [7.179, 9.889, 16.854], [8.628, 6.191, 12.43], [6.615, 3.394, 16.826], [5.682, 8.548, 16.614], [9.825, 3.362, 15.282], [8.18, 10.038, 13.3], [9.138, 5.185, 16.775], [0.37, 4.414, 16.759], [3.735, 4.403, 15.553], [0.662, 5.191, 18.604], [6.419, 10.123, 12.806], [7.764, 4.066, 15.569], [10.022, 1.428, 15.76], [3.594, 5.947, 19.006]]}, "structure_after_r2SCAN": {"cell_angstrom": [10.5, 10.5, 30.0], "elements": "O O O O O Si O Si O O O O Si O Si O Si O Si O O O O Si O Si Si Si O Si O O O Si O Si Si O Si Si O O Si O O Si O Si O O O O O O O Si Si O O O O Si O O O O O O Si O O Si O O O O Hf O Hf Hf Hf Hf O O O O O O O Hf O O O O O O Hf O Hf Hf O O O O O O Hf O O O O Hf O Hf O O O Hf O Hf O O O O Hf O O O O O Hf Hf Hf O O Hf Hf O O Hf O Hf Hf Hf O O La O La O O O O O O O Nb O O O O Nb O Nb Nb O O Nb Nb O", "tags": "11101000101010011001111111101001000111111101001000110011101000000100001011211122222121222121112122121111212211212121222222112212221211111211211211111111111111111111111111", "positions_angstrom": [[4.359, 1.534, 10.506], [2.22, 7.672, 9.931], [6.925, 4.466, 11.147], [7.817, 4.798, 8.16], [9.492, 9.846, 15.856], [1.522, 1.25, 6.409], [5.402, 3.393, 7.903], [4.64, 0.647, 6.54], [8.406, 7.936, 17.012], [2.52, 8.545, 5.589], [4.275, 4.19, 10.002], [1.077, 5.396, 6.89], [4.916, 0.3, 9.639], [9.558, 6.74, 8.121], [8.636, 4.002, 7.004], [9.143, 1.204, 9.337], [4.517, 6.578, 13.151], [3.071, 0.876, 6.295], [10.462, 2.067, 8.762], [4.47, 7.799, 14.223], [0.56, 6.804, 11.843], [7.562, 6.671, 10.042], [1.329, 0.784, 15.294], [9.984, 5.587, 11.707], [2.666, 3.082, 11.787], [2.025, 6.629, 11.116], [2.119, 10.023, 14.568], [1.106, 8.886, 6.306], [0.242, 4.221, 12.22], [4.436, 5.568, 5.908], [0.708, 10.421, 5.846], [0.706, 2.755, 10.02], [4.964, 9.688, 5.907], [10.241, 6.297, 6.702], [1.336, 2.779, 5.804], [4.326, 8.434, 15.728], [6.883, 3.216, 12.158], [7.419, 3.534, 13.62], [4.135, 2.995, 11.105], [8.008, 0.714, 10.437], [5.921, 6.634, 12.294], [9.635, 5.174, 10.162], [2.011, 4.146, 6.436], [6.53, 0.114, 9.96], [1.316, 8.785, 7.933], [4.153, 4.334, 8.388], [4.292, 5.152, 13.898], [5.995, 3.208, 6.379], [0.04, 7.7, 5.924], [4.352, 5.691, 7.529], [1.895, 5.144, 10.438], [1.185, 8.718, 14.645], [7.597, 3.036, 6.273], [9.241, 5.176, 6.034], [3.584, 9.821, 9.746], [1.348, 3.754, 11.102], [7.188, 6.026, 11.504], [9.753, 3.099, 7.745], [7.602, 1.966, 11.436], [5.626, 4.54, 5.514], [3.855, 8.33, 7.828], [4.02, 8.399, 6.198], [4.667, 7.1, 5.462], [5.421, 1.825, 5.775], [1.115, 1.322, 7.954], [2.79, -0.009, 13.197], [2.792, 3.655, 7.789], [5.012, 0.698, 8.125], [2.661, 8.774, 8.85], [3.067, 4.83, 5.394], [5.252, 2.938, 12.306], [8.626, 5.834, 9.09], [6.218, 0.692, 17.146], [6.055, 5.55, 20.648], [2.516, 1.977, 24.278], [8.754, 1.398, 16.774], [4.367, 10.018, 19.994], [8.002, 5.371, 18.339], [7.766, 8.375, 23.851], [2.514, 5.788, 22.756], [0.766, 8.376, 23.853], [0.766, 3.124, 23.853], [7.766, 6.902, 22.463], [6.9, 5.903, 15.393], [0.765, 9.626, 22.268], [7.213, 10.578, 14.791], [0.766, 1.653, 22.463], [6.017, 7.23, 24.277], [0.766, 4.376, 22.27], [7.662, 4.371, 20.043], [9.514, 9.669, 24.224], [2.76, 3.293, 19.873], [0.501, 2.587, 17.239], [0.439, 2.479, 19.728], [9.515, 1.977, 24.277], [0.529, 7.691, 19.574], [4.266, 8.374, 23.854], [7.765, 1.652, 22.463], [2.284, 7.094, 18.43], [6.015, 5.788, 22.755], [1.911, 4.63, 15.451], [2.387, 5.702, 20.633], [5.774, 8.71, 19.315], [4.832, 4.766, 16.651], [2.515, 7.228, 24.279], [0.666, 7.417, 17.087], [6.014, 0.539, 22.752], [9.515, 7.228, 24.278], [5.612, 3.527, 19.094], [2.84, 8.699, 19.416], [4.263, 4.374, 22.272], [0.938, 9.578, 20.131], [7.765, 9.625, 22.267], [10.02, 7.97, 15.535], [4.264, 9.624, 22.27], [8.813, 8.212, 13.818], [2.513, 9.67, 24.227], [2.515, 0.539, 22.754], [0.766, 6.902, 22.464], [9.516, 0.54, 22.752], [6.015, 1.979, 24.278], [6.015, 4.42, 24.229], [3.226, 2.827, 17.137], [0.818, 0.211, 18.48], [7.765, 3.124, 23.853], [4.266, 1.652, 22.464], [9.533, 5.259, 20.518], [4.265, 6.901, 22.467], [7.763, 4.375, 22.27], [2.512, 4.419, 24.23], [7.551, 9.442, 20.158], [9.516, 5.789, 22.754], [9.477, 6.822, 18.462], [8.201, 2.578, 19.56], [4.107, 0.967, 18.631], [2.214, 1.81, 18.622], [4.243, 4.649, 20.128], [9.515, 4.418, 24.226], [2.468, 0.422, 20.618], [5.26, 2.424, 17.453], [6.016, 9.67, 24.226], [0.881, 4.332, 20.214], [9.481, 1.368, 18.734], [4.266, 3.124, 23.854], [3.537, 9.854, 15.506], [8.221, 10.198, 18.442], [6.064, 6.731, 17.794], [9.546, 0.048, 20.546], [4.933, 0.55, 13.643], [8.737, 10.096, 11.34], [3.271, 6.741, 12.123], [9.418, 0.841, 13.665], [3.558, 7.526, 16.795], [4.747, 2.432, 15.17], [6.067, 0.353, 20.697], [8.292, 7.699, 19.737], [7.482, 9.963, 16.608], [8.574, 5.974, 12.407], [7.018, 3.373, 16.548], [5.852, 8.689, 16.271], [9.776, 3.277, 15.152], [8.178, 9.808, 13.179], [9.551, 5.618, 15.971], [0.416, 4.309, 16.455], [3.816, 4.043, 15.419], [0.689, 5.146, 18.274], [6.437, 9.707, 12.591], [7.845, 4.399, 15.341], [10.002, 1.297, 15.343], [3.982, 6.009, 18.745]]}, "run_times": ["melt and quench of 2 cells with the learned potential PET-MAD, 64 runs (170 atoms): 2,543 to 5,488 s each on 4 vCPUs (AMD EPYC, Intel Xeon).", "r²SCAN relaxation, 128 runs (170 atoms): 110 to 845 s each on 16 vCPUs (AMD EPYC, Intel Xeon).", "HSE06 single point, 4 runs (170 atoms): 463 to 545 s each on 16 vCPUs (AMD EPYC)."]}